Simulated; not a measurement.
{"formula": "Ba3Sr4Au2", "space_group": "C2/m", "property": "a calculation that gave no result", "of": {"calculation": "small strains"}, "method": {"name": "small strains, for the crystal as relaxed in r²SCAN", "program": "The DFT code for the ground state"}, "notes": ["The remaining notes are on the crystal's structure and ground state.", "r²SCAN can give a metal moments that are too large, or that the real one lacks, and can choose the wrong order."], "caution": "The crystal's structure or ground state is in some doubt; see the notes after the results.", "structure": {"cell": {"a": 21.373, "b": 4.546, "c": 10.861, "beta": 117.44}, "sites": [["Ba", "2a", 0, 0, 0], ["Ba", "4i", 0.3594, 0, 0.176], ["Sr", "4i", 0.0727, 0, 0.4282], ["Sr", "4i", 0.2927, 0, 0.6941], ["Au", "4i", 0.3195, 0, 0.4295]], "relaxed_in": "r²SCAN", "starting_structure": "a calculated one from the Alexandria database"}, "ground_state": {"method": "r²SCAN", "program": "dft", "energy_above_hull_meV_per_atom": 44, "magnetic_order": "ferromagnetic", "kind_of_order_is_decided_in_this_method": false}, "notes_on_the_results": {"notes": ["A strained cell's electrons did not reach self-consistency.", "The remaining notes are on the crystal's structure and ground state.", "The magnetic order is undecided, since no order with opposed spins was tried."]}, "run_times": {"this_calculation": ["r²SCAN relaxation in a fixed cell for the elastic constants, 9 runs (9 atoms, 720 k-points, spin-polarised): from 5.4 min (4 steps) to 7.8 min (5 steps) on 16 vCPUs (Intel Xeon), summing to 57 min.", "r²SCAN single point for the elastic constants, with its SCF unconverged, 2 runs (9 atoms, 720 k-points, spin-polarised): 21 to 31 min each on 16 vCPUs (Intel Xeon).", "Together these used 29 vCPU-hours."]}}